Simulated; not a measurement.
{"formula": "C9H8BrNO2", "space_group": "P-1", "property": "electric field gradients and quadrupole couplings", "method": {"name": "r²SCAN+rVV10", "program": "dft", "known_error": "In our tests on 74 crystals, 83 quadrupole couplings of various elements lay typically 10% from the measured ones, and within 25% four times in five, though small ones can be far off."}, "notes": ["The gradients are for atoms at rest. Vzz is the tensor's principal value of largest size. A coupling is the size of eQVzz/h, for the isotope's tabulated quadrupole moment Q (Stone, IAEA, INDC(NDS)-0833, 2021). A site's number counts its element's sites in the structure's order.", "Our tests had no ²H, and no ¹⁴N in a molecule. Where water or a CH₃, NH₃ or NH₄ group turns, a measured coupling is an average, and can be far smaller."], "caution": "Some of these results are doubtful; see the notes after them.", "values": {"sites": {"C1": {"Vzz_1e21_V_per_m2": 2.46, "asymmetry": 0.37}, "C2": {"Vzz_1e21_V_per_m2": 2.72, "asymmetry": 0.25}, "C3": {"Vzz_1e21_V_per_m2": 1.38, "asymmetry": 0.5}, "C4": {"Vzz_1e21_V_per_m2": 3.28, "asymmetry": 0.09}, "C5": {"Vzz_1e21_V_per_m2": -3.04, "asymmetry": 0.75}, "C6": {"Vzz_1e21_V_per_m2": 3.71, "asymmetry": 0.25}, "C7": {"Vzz_1e21_V_per_m2": 3.25, "asymmetry": 0.14}, "C8": {"Vzz_1e21_V_per_m2": -3.5, "asymmetry": 0.22}, "C9": {"Vzz_1e21_V_per_m2": 2.54, "asymmetry": 0.25}, "H1": {"Vzz_1e21_V_per_m2": 2.82, "asymmetry": 0.06, "isotope": "2H", "quadrupole_coupling_size_MHz": 0.195, "highest_NQR_line_MHz": 0.149}, "H2": {"Vzz_1e21_V_per_m2": 2.81, "asymmetry": 0.03, "isotope": "2H", "quadrupole_coupling_size_MHz": 0.195, "highest_NQR_line_MHz": 0.147}, "H3": {"Vzz_1e21_V_per_m2": 2.74, "asymmetry": 0.02, "isotope": "2H", "quadrupole_coupling_size_MHz": 0.189, "highest_NQR_line_MHz": 0.143}, "H4": {"Vzz_1e21_V_per_m2": 2.83, "asymmetry": 0.02, "isotope": "2H", "quadrupole_coupling_size_MHz": 0.196, "highest_NQR_line_MHz": 0.148}, "H5": {"Vzz_1e21_V_per_m2": 2.78, "asymmetry": 0.07, "isotope": "2H", "quadrupole_coupling_size_MHz": 0.192, "highest_NQR_line_MHz": 0.147}, "H6": {"Vzz_1e21_V_per_m2": 2.87, "asymmetry": 0.06, "isotope": "2H", "quadrupole_coupling_size_MHz": 0.198, "highest_NQR_line_MHz": 0.152}, "H7": {"Vzz_1e21_V_per_m2": 2.74, "asymmetry": 0.05, "isotope": "2H", "quadrupole_coupling_size_MHz": 0.189, "highest_NQR_line_MHz": 0.144}, "H8": {"Vzz_1e21_V_per_m2": 2.9, "asymmetry": 0.06, "isotope": "2H", "quadrupole_coupling_size_MHz": 0.2, "highest_NQR_line_MHz": 0.153}, "O1": {"Vzz_1e21_V_per_m2": -22.2, "asymmetry": 0.67, "isotope": "17O", "quadrupole_coupling_size_MHz": 13.7, "highest_NQR_line_MHz": 3.83}, "O2": {"Vzz_1e21_V_per_m2": -21.3, "asymmetry": 0.81, "isotope": "17O", "quadrupole_coupling_size_MHz": 13.2, "highest_NQR_line_MHz": 3.6}, "N": {"Vzz_1e21_V_per_m2": -2.56, "asymmetry": 0.22, "isotope": "14N", "quadrupole_coupling_size_MHz": 1.27, "highest_NQR_line_MHz": 1.02}, "Br": {"Vzz_1e21_V_per_m2": 75.1, "asymmetry": 0.12, "Vzz_axis": "towards a neighbouring C", "isotope": "79Br", "quadrupole_coupling_size_MHz": 560, "highest_NQR_line_MHz": 281}}}, "structure": {"cell": {"a": 6.844, "b": 6.886, "c": 9.593, "alpha": 102.87, "beta": 95.34, "gamma": 104.39}, "sites": [["C", "2i", 0.0033, 0.2759, 0.0615], ["C", "2i", 0.0317, 0.6863, 0.6839], ["C", "2i", 0.0944, 0.8651, 0.2844], ["C", "2i", 0.0889, 0.3236, 0.2083], ["C", "2i", 0.105, 0.2293, 0.8123], ["C", "2i", 0.1441, 0.2882, 0.9584], ["C", "2i", 0.211, 0.7762, 0.9731], ["C", "2i", 0.2428, 0.7404, 0.7221], ["C", "2i", 0.3325, 0.7842, 0.866], ["H", "2i", 0.0383, 0.3466, 0.428], ["H", "2i", 0.0754, 0.9376, 0.3931], ["H", "2i", 0.1771, 0.7501, 0.2924], ["H", "2i", 0.1898, 0.9837, 0.2426], ["H", "2i", 0.2539, 0.3703, 0.2383], ["H", "2i", 0.285, 0.803, 0.0828], ["H", "2i", 0.3037, 0.3554, 1.0058], ["H", "2i", 0.4969, 0.8223, 0.8941], ["O", "2i", 0.2546, 0.2346, 0.6069], ["O", "2i", 0.4575, 0.3327, 0.8114], ["N", "2i", 0.2842, 0.268, 0.7399], ["Br", "2i", 0.4124, 0.7486, 0.5779]], "relaxed_in": "r²SCAN+rVV10", "starting_structure": "a measured one from the Crystallography Open Database"}, "ground_state": {"method": "r²SCAN+rVV10", "program": "dft", "energy_above_hull_meV_per_atom": 425, "magnetic_order": "none"}, "notes_on_the_results": {"notes": ["By Löwdin's projections, Br's p orbital along the axis of Vzz holds 1.17 electrons, and the two across it 1.93 each on average. These counts move charge from anions to cations, so they compare only between sites with like neighbours, and to about 0.03 electron. In our tests such counts followed large changes of a gradient, but not always those of about 10%.", "Where the asymmetry is near 1, Vzz's sign and axis say little.", "The remaining notes are on the crystal's structure and ground state.", "Its volume ends 9% smaller and its cell's b ends 7% shorter than in the measured structure from which it began. The calculation leaves out thermal and zero-point expansion.", "In our tests on crystals of molecules, so narrow a gap in r²SCAN+rVV10 was typically 25 to 40% narrower than HSE06's, which may itself be too narrow."]}, "run_times": {"this_property": ["r²SCAN+rVV10 single point with electric field gradients (42 atoms, 112 k-points): 22 s on 16 vCPUs (AMD EPYC).", "r²SCAN+rVV10 single point (42 atoms, 112 k-points): 31 s on 16 vCPUs (AMD EPYC).", "Together these used 14 vCPU-minutes."]}}